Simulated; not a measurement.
{"formula": "TiTeSe4", "space_group": "C2/m", "property": "dielectric response", "method": {"name": "r²SCAN perturbation theory for the field, and r²SCAN+rVV10 finite displacements for the vibrations, at 0 K", "program": "dft", "known_error": "In our tests against measurements, in r²SCAN, electronic permittivities were typically 5% off (81 crystals)."}, "notes": ["The values leave out spin–orbit coupling."], "caution": "Some of these results are doubtful; see the notes after them.", "values": {"static_permittivity": null, "electronic_permittivity": null, "ionic_permittivity": null, "refractive_index": null, "principal_refractive_indices": null, "birefringence": null, "reflectance_below_the_gap": null, "electronic_polarisability_Å3_per_formula_unit": null, "static_permittivity_tensor": null, "electronic_permittivity_tensor": null, "born_charges_e": null, "infrared_active_frequencies_cm-1": null, "permittivity_that_each_adds": null, "other_optical_frequencies_cm-1": null, "highest_polar_longitudinal_frequency_cm-1": null}, "structure": {"cell": {"a": 12.516, "b": 3.731, "c": 6.668, "beta": 99.5}, "sites": [["Ti", "2a", 0, 0, 0], ["Te", "2d", 0, 0.5, 0.5], ["Se", "4i", 0.1273, 0, 0.3449], ["Se", "4i", 0.3795, 0, 0.1154]], "relaxed_in": "r²SCAN+rVV10", "starting_structure": "a calculated one from the Open Quantum Materials Database"}, "ground_state": {"method": "r²SCAN+rVV10", "program": "dft", "energy_above_hull_meV_per_atom": 32, "magnetic_order": "none"}, "notes_on_the_results": {"notes": ["The numbers that follow are only as calculated, and are too unsure to count as results. In r²SCAN+rVV10 the least direct gap is only 0.29 eV, under our limit of 0.3 eV, below which the response to a field may not be converged.", "Electronic permittivity ε∞, with the ions held: 25.66 along b, and from 7.20 to 36.59 in the plane of a and c, with a mean of 23.15. Well below the gap and above the vibrations, the mean gives a refractive index of 4.812, and the birefringence is 3.366. Light that passes straight through the layers has indices of 5.066 and 6.038, which differ by 0.972. The least direct gap is only 0.29 eV in r²SCAN+rVV10, whose gaps are usually too narrow, so the electronic permittivity and the figures that grow with it may be too large. In our tests r²SCAN's ε∞ was 7% above measurement in GaAs, but 29% in Cu₂O, whose band edge has d states.", "Born charges in e, as means over directions: Ti +6.93 (principal values +1.25, +9.03 and +10.51), Te +6.66 (principal values +1.28, +8.74 and +9.95), Se1 −3.29 (principal values −5.05, −4.35 and −0.47), Se2 −3.51 (principal values −5.18, −4.54 and −0.80).", "Static permittivity, with the ions free and the cell held: 270 along b, and from 7.53 to 164 in the plane of a and c, with a mean of 147. For a field straight across the layers the static permittivity is 7.69. Of the 124 that the ions add to the mean permittivity, 54.4 comes from the vibration at 45 cm⁻¹ (kinetic energy 78% Ti, 12% Te and 11% Se), 33.8 from that at 99 cm⁻¹ (50% Te, 37% Se and 13% Ti) and 17.2 from that at 106 cm⁻¹ (58% Se, 30% Te and 12% Ti). The polar vibrations' mean frequency, weighted by what each adds and taken over inverse squares, is 60 cm⁻¹.", "Optical vibrations at Γ, without the longitudinal shift, in cm⁻¹: 45*, 53*, 72*, 99*, 106*, 114*, 126, 138*, 147, 153, 155, 168, 186, 259*, 269*. Those marked * are infrared-active. The lowest optical vibration's kinetic energy is 78% Ti, 12% Te and 11% Se, and the highest one's 58% Ti, 24% Se and 18% Te. With the field that a long polar wave brings, the highest frequency in any direction is 280 cm⁻¹, and that vibration's kinetic energy is 76% Ti and 17% Se.", "The remaining notes are on the crystal's structure and ground state.", "The crystal's relaxation began in space group P-1 with 6 atoms in the primitive cell, and ended within 0.03 Å of the higher symmetry of space group C2/m.", "Another structure of this formula, one built by analogy in space group P2/m, lies 6 meV per atom below the crystal.", "In r²SCAN+rVV10, a gap as narrow as this crystal's is often half the real one, or less."]}, "run_times": {"this_property": ["r²SCAN+rVV10 finite-difference Γ-point phonons with their ground state, 2 runs (6 atoms): 52 s (270 k-points) and 6.0 min (1,024 k-points) on 16 vCPUs.", "r²SCAN DFPT permittivity and Born charges with their ground state (6 atoms, 270 k-points, 2,080-point k-mesh for the density and further k-points of its own for the field's response): 2.9 min on 16 vCPUs (AMD EPYC).", "Together these used 2.6 vCPU-hours."]}}